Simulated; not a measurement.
{"material": "amorphous Si₃N₄", "defect": "La in place of Si", "method": "These results are calculated by density functional theory, in the hybrid HSE06 unless a key names another functional. The film is modelled by 6 periodic cells, with no surface, which were chosen from 32 for a low energy, a wide gap and few dangling bonds. First learned NEP potentials quenched them from the melt at about 20 K/ps and a chosen density, with springs against gas molecules, and the learned PET-MAD-S 1.6 annealed those. r²SCAN then aged each by keeping whichever of over 100 local disturbances lowered it, and r²SCAN+rVV10 relaxed it to zero stress. Plain r²SCAN then relaxed its atoms once more. Each site is a random Si atom of a cell. The film only relaxes about the defect, and isn't melted or annealed with it, so an impurity that was there during growth may be bonded otherwise. Our plane-wave PAW DFT code relaxed each charge at fixed volume and spin, first in r²SCAN (500 eV) from distorted starts and from the neighbouring charges' structures, and then in HSE06 (450 eV) from the best of those, at Γ. Spin–orbit coupling and zero-point motion are left out. Charged cells have Kumagai and Oba's correction, and vertical levels that of Gake et al., both in our own code, with the film's dielectric constants from perturbation theory in r²SCAN, at Γ in one to three of its cells.", "known_error": "In our tests, mostly on vacancies, H and main-group guests in oxides and nitrides, a site's thermodynamic level in HSE06 moved by 0.05 eV in VASP at the same structures (root mean square), by 0.2 in a cell four times as large, and by 0.2 with 60% more starts, which moved a mean of six sites by 0.1. Most hardly moved, and a few by 1 eV or more. Those starts moved HSE06's vertical levels by 0.4 eV, and formation energies in both HSE06 and r²SCAN by 0.2, apart from two sites in Si₃N₄. Where we compared them, HSE06's gaps of such cells lay from about 1.5 eV under measured ones (SiO₂ and AlN) to about 1 over (Nb₂O₅), so whether a level near an edge is in a real film's gap isn't settled.", "check_against_measurements": "We found no measured level of an identified defect in an amorphous nitride. In HSE06, eleven vertical levels in amorphous oxides were 0.9 eV from measured absorption, photoemission and detrapping energies (root mean square), which misses our bar of 0.6, though an absorption also has the attraction that these leave out. The error in a change was 1.2 eV, against 2.1 for predicting none. HSE06's thermodynamic levels in two silicate glasses failed against redox potentials in melts: under 80% of pairs were in order, and changes were worse than predicting none. A melt compensates each charge and these cells don't, and the errors follow the defect's charge, by about 1 eV for each unit.", "definitions": "A level is the Fermi level at which two relaxed charges are equal in energy, whatever barrier lies between them. A vertical level keeps the atoms of its first charge, and has no attraction between electron and hole. Each method's edges are its own highest filled and lowest empty levels of the same cell with nothing added. They can be tail states, and they and the film's own traps can lie on the miscoordinated atoms that a fast quench leaves. U is the level at which a charge gains an electron less that at which it loses one. It is given only at sites where every carrier is on or beside the defect, and the spin on the La changes in both steps with no bond between anions made or broken, so its mean needn't be the difference of the mean levels. A carrier counts as spread if under about half of it lies in a sphere of 15 atoms' volume. So small a cell can't hold a shallow, hydrogen-like state. A state with no unpaired electron is spin-restricted. Each method has its own state of each charge, which is the lowest that it found, except that one with a spread carrier has to be 0.7 eV lower to count, and one with a carrier trapped elsewhere 0.5 eV. Charges that weren't tried can be lower, as the film itself can trap further carriers. A bond is any contact within 0.45 Å of the covalent radii's sum that no third atom bridges at over 80°. Formation energies have the Fermi level at the method's own valence edge, and exchange atoms with double hcp La and Si. They leave out what the glass itself gained, where undoing the defect shows a gain. If the La held all the change, its formal valence would be the charge plus 4. An atom's spin or share is that in its Voronoi cell.", "charges_tried": ["0", "−1"], "site": "4 of 6", "place_angstrom": [4.21, 2.55, 9.93], "bonds_of_the_Si_that_was_there_in_r2scan": "N at 1.70, N at 1.71, N at 1.71, N at 1.77 Å", "the_host_cells_atoms_by_number_of_bonds_in_r2scan": {"N": {"2": 3, "3": 56, "4": 5}, "Si": {"4": 46, "5": 2}}, "structure_before_relaxing_made_from_the_r2scan_host": {"lattice_angstrom": [[10.895, -0.11, -0.23], [-0.111, 10.593, 0.037], [-0.231, 0.037, 10.568]], "positions_angstrom": {"N1": [8.18, 4.23, 0.93], "N2": [6.52, 0.1, 9.46], "N3": [7.82, 9.2, 4.79], "N4": [3.16, 2.53, 0.58], "N5": [0.16, 4.86, 8.09], "N6": [5.73, 0.32, 6.84], "N7": [5.23, 3.56, 2.25], "N8": [5.9, 0.13, 4.06], "N9": [1.57, 10.33, 7.78], "N10": [7.11, 6.58, 0.59], "N11": [5.29, 4.15, 7.15], "N12": [2.09, 9.65, 10.44], "N13": [7.27, 9.54, 2.02], "N14": [4.32, 7.58, 6.56], "N15": [3.23, 3.65, 5.17], "N16": [2.48, 4.24, 2.72], "N17": [7.47, 2.34, 8.16], "N18": [1.25, 0.19, 2.22], "N19": [9.86, 2.35, 6.88], "N20": [9.54, 6.27, 9.98], "N21": [8.59, 1.46, 0.4], "N22": [4.88, 6.47, 9.06], "N23": [1.02, 7.09, 6.51], "N24": [9.58, 3.28, 4.01], "N25": [4.81, 5.26, 4.49], "N26": [6.9, 1.74, 2.34], "N27": [1.92, 1.7, 6.45], "N28": [6.91, 8.38, 7.76], "N29": [8.71, 10.39, 7.96], "N30": [4.51, 9.2, 8.72], "N31": [4.66, 8.19, 0.63], "N32": [4.71, 6.1, 1.79], "N33": [8.92, 7.16, 2.11], "N34": [7.29, 5.13, 8.63], "N35": [2.18, 9.92, 4.8], "N36": [9.76, 3.53, 9.56], "N37": [10.87, 2.75, 1.55], "N38": [7.17, 5.26, 3.31], "N39": [8.37, 8.78, 10.25], "N40": [5.85, 2.62, 10.38], "N41": [7.79, 4.11, 5.99], "N42": [1.22, 1.8, 4.05], "N43": [1.27, 2.48, 8.97], "N44": [5.33, 8.03, 3.6], "N45": [9.33, 7.93, 6.5], "N46": [3.6, 4.05, 9.38], "N47": [-0.28, 8.82, 8.97], "N48": [2.66, 8.55, 2.48], "N49": [1.31, 4.8, 0.21], "N50": [10.42, 10.21, 5.78], "N51": [2.99, 6.85, 4.39], "N52": [9.47, 0.51, 3.03], "N53": [5.72, 2.46, 4.88], "N54": [2.82, 5.52, 7.28], "N55": [0.02, 5.5, 2.73], "N56": [2.38, 7.81, 8.79], "N57": [3.78, 1.49, 3.0], "N58": [8.13, 1.24, 5.53], "N59": [3.88, 1.31, 8.79], "N60": [9.49, 5.95, 4.81], "N61": [0.95, 4.51, 5.32], "N62": [0.29, 7.95, 4.06], "N63": [0.25, 8.2, 1.18], "N64": [6.75, 6.78, 5.57], "Si65": [7.53, 9.54, 8.91], "Si66": [2.08, 3.61, 10.06], "Si67": [6.29, 0.96, 5.51], "Si68": [5.5, 5.11, 2.94], "Si69": [5.27, 7.87, 7.98], "Si70": [10.62, 7.15, 2.35], "Si71": [8.03, 5.71, 1.96], "Si72": [4.94, 7.01, 5.02], "Si73": [5.34, 6.65, 0.23], "Si74": [1.35, 0.1, 6.06], "Si75": [7.65, 8.09, 6.18], "Si76": [7.79, 5.53, 4.99], "Si77": [4.2, 5.05, 8.19], "Si78": [5.13, 0.16, 8.33], "Si79": [10.46, 7.28, 5.35], "Si80": [6.63, 3.06, 1.33], "Si81": [-0.21, 3.17, 8.38], "Si82": [4.85, 3.74, 5.55], "Si83": [8.1, 0.59, 1.91], "Si84": [1.75, 2.88, 5.28], "Si85": [2.38, 0.58, 3.5], "Si86": [2.02, 8.28, 4.08], "Si87": [7.11, 1.65, 9.69], "Si88": [3.44, 8.7, 9.91], "Si89": [10.62, 5.05, 9.49], "Si90": [6.99, 3.97, 7.55], "Si91": [8.9, 2.9, 5.45], "Si92": [9.89, 9.35, 7.28], "Si93": [9.53, 2.9, 0.5], "Si94": [7.93, 5.56, 10.0], "Si95": [7.91, 8.21, 1.15], "Si96": [9.12, -0.08, 4.68], "Si97": [0.98, 4.37, 1.87], "Si98": [1.35, 9.15, 8.96], "Si99": [4.19, 7.75, 2.26], "Si100": [2.68, 7.22, 7.19], "Si101": [3.54, 2.98, 2.14], "Si102": [11.0, 1.32, 2.58], "Si103": [2.93, 5.1, 4.26], "Si104": [5.48, 1.63, 3.37], "Si105": [6.51, 9.3, 3.63], "Si106": [1.56, 9.36, 1.39], "Si107": [1.18, 5.39, 6.84], "Si108": [2.27, 1.35, 8.1], "Si109": [10.42, 4.69, 4.07], "Si110": [8.53, 1.32, 7.27], "Si111": [9.9, 7.98, 10.1], "La112": [4.21, 2.55, 9.93]}}, "gap_in_hse06_ev": 4.14, "gap_in_r2scan_ev": 3.26, "levels": [{"charges": "0/−1", "above_valence_edge_in_hse06_ev": 0.93, "below_conduction_edge_in_hse06_ev": 3.21, "above_valence_edge_in_r2scan_ev": 0.41, "notes_on_hse06": ["Here a carrier lies mainly on the film's atoms beyond the defect's first neighbours at charge 0, in a trap that the film has anyway or that the defect made."]}], "states_in_hse06": [{"charge": "0", "unpaired_electrons": 1, "carriers": "some trapped elsewhere in the film", "lowest_of_the_charges_tried_at_fermi_levels": "below 0.93 eV", "formation_energy_in_r2scan_ev": 1.25, "bonds_of_the_added_La": "N at 2.36, N at 2.38, N at 2.57, N at 2.72, N at 2.75, N at 2.77, N at 3.15, N at 3.15, N at 3.23 Å", "atoms_with_most_spin": [{"atom": "N46", "spin": 0.79, "from_the_added_atom_angstrom": 3.9, "bonds": "Si at 1.69, Si at 1.69 Å"}], "other_minima": [{"uncorrected_energy_over_this_in_hse06_ev": 0.16, "unpaired_electrons": 1}, {"uncorrected_energy_over_this_in_hse06_ev": 0.82, "unpaired_electrons": 1, "carriers": "on or beside the defect"}], "unpaired_electrons_tried_in_either_method": [1], "starts": {"HSE06": 4, "r²SCAN": 9}, "largest_force_ev_per_angstrom": 0.008, "relaxed_positions_of_atoms_that_moved_over_0.15_angstrom": {"N4": [2.93, 2.47, 0.74], "N6": [5.81, 0.19, 6.77], "N46": [3.54, 4.32, 9.63], "N59": [3.8, 1.16, 8.69], "Si78": [5.07, 0.15, 8.19], "Si88": [3.43, 8.51, 9.84], "La112": [4.25, 0.74, 10.97]}}, {"charge": "−1", "unpaired_electrons": 0, "lowest_of_the_charges_tried_at_fermi_levels": "above 0.93 eV", "formation_energy_in_r2scan_ev": 1.65, "correction_included_in_hse06_ev": -0.12, "bonds_of_the_added_La": "N at 2.34, N at 2.36, N at 2.53, N at 2.73, N at 2.76, N at 2.79 Å", "unpaired_electrons_tried_in_either_method": [0], "starts": {"HSE06": 1, "r²SCAN": 7}, "largest_force_ev_per_angstrom": 0.032, "relaxed_positions_of_atoms_that_moved_over_0.15_angstrom": {"N4": [2.98, 2.58, 0.71], "N6": [5.79, 0.19, 6.77], "N7": [5.23, 3.46, 2.38], "N9": [1.39, 10.42, 7.81], "N22": [4.97, 6.56, 8.9], "N31": [4.39, 7.8, 0.55], "N32": [4.65, 5.94, 1.9], "N43": [1.51, 2.76, 8.87], "N46": [3.71, 4.78, 9.87], "N56": [2.32, 7.84, 8.64], "N59": [3.83, 1.2, 8.68], "Si66": [2.32, 3.77, 10.15], "Si73": [4.89, 6.16, 0.09], "Si88": [3.41, 8.5, 9.79], "Si95": [7.79, 8.12, 1.1], "Si99": [4.14, 7.58, 2.26], "La112": [4.22, 0.79, 10.96]}}]}